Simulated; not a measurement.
{"formula": "Ag7ScF12", "space_group": "R-3", "property": "a calculation that gave no result", "of": {"calculation": "the phonons' Boltzmann equation", "settings": {"functional": "r2SCAN", "temperature": 300, "grain": 100}}, "method": {"name": "the phonons' Boltzmann equation, for the crystal as relaxed in r²SCAN", "program": "dft"}, "notes": ["The remaining notes are on the crystal's structure and ground state.", "Without a U, r²SCAN can turn an insulating oxide or halide with moments into a metal.", "r²SCAN can give a metal moments that are too large, or that the real one lacks, and can choose the wrong order."], "caution": "The crystal's structure or ground state is in some doubt; see the notes after the results.", "structure": {"cell": {"a": 10.234, "c": 9.767}, "sites": [["Ag", "3a", 0, 0, 0], ["Ag", "18f", 0.0595, 0.4361, 0.8291], ["Sc", "3b", 0, 0, 0.5], ["F", "18f", 0.0348, 0.1811, 0.388], ["F", "18f", 0.1412, 0.6837, 0.774]], "relaxed_in": "r²SCAN", "starting_structure": "a calculated one from the Alexandria database"}, "ground_state": {"method": "r²SCAN", "program": "dft", "energy_above_hull_meV_per_atom": 28, "magnetic_order": "ferromagnetic", "kind_of_order_is_decided_in_this_method": false}, "notes_on_the_results": {"notes": ["The conductivity isn't settled, since in 10 of the 35 pairs of displaced supercells the electrons settled with other magnetic moments than the crystal's at rest. The supercells have other k-points and another smearing than the ground state, which can change a metal's moments too.", "The remaining notes are on the crystal's structure and ground state.", "The crystal's relaxation moved far from the starting structure.", "The magnetic order is undecided, since the lowest states are too close to rank with confidence.", "The Ag ions lie on a symmetry axis and, by a rough count from the net moment, may have their d level partly filled, and no run started from a Jahn–Teller distortion that alternates from ion to ion. So r²SCAN could have missed a gap that needs such a distortion, or an order of the orbitals or charges.", "The ground state's Fermi level lies about 0.3 eV below a gap of about 1.5 eV, with 2 holes between them for every 20 atoms."]}, "run_times": {"this_calculation": ["Drawing of randomly displaced supercells: 2 s on 4 vCPUs (AMD EPYC).", "r²SCAN single point, 74 runs (spin-polarised): from 29 s (60 atoms, 18 k-points) to 8.0 min (100 atoms, 24 k-points) on 16 vCPUs, summing to 3.1 h.", "Together these used 49 vCPU-hours."]}}